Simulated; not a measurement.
{"formula": "Th2NbB6C3", "space_group": "P6/mmm", "property": "plasma frequency and Fermi velocity", "method": {"name": "r²SCAN", "program": "The DFT code and BoltzTraP2 26.3.1", "known_error": "In our tests on 28 metals, its plasma frequencies missed the measured ones by 13% in the median and were mostly too high, most of all in the magnets Fe and FeSn, at 1.7 and 2.6 times the measured."}, "notes": ["BoltzTraP2 interpolated the bands from 336 irreducible k-points. The sums over the Fermi surface are at 300 K, without spin–orbit coupling. The plasma frequency is Drude's, unscreened. All electrons are taken to have one mean free path λ, which isn't calculated. Correlations that make electrons heavier are left out."], "values": {"plasma_frequency_eV": 3.2, "rms_fermi_velocity_1e5_m_per_s": 4.15, "resistivity_times_mean_free_path_1e-16_ohm_m2": 23.8, "lowest_plasma_frequency_eV": 2.91, "highest_plasma_frequency_eV": 3.72, "resistivity_times_mean_free_path_along_best_axis_1e-16_ohm_m2": 19.1, "resistivity_times_mean_free_path_along_worst_axis_1e-16_ohm_m2": 27.1}, "structure": {"cell": {"a": 6.602, "c": 3.507}, "sites": [["Th", "2c", "1/3", "2/3", 0], ["Nb", "1a", 0, 0, 0], ["B", "6k", 0.2691, 0, 0.5], ["C", "3g", 0.5, 0, 0.5]], "relaxed_in": "r²SCAN", "starting_structure": "a calculated one, made by putting other elements into a structure from the Materials Project or the Crystallography Open Database and relaxing it with the learned potential PET-OMat"}, "ground_state": {"method": "r²SCAN", "program": "dft", "energy_above_hull_meV_per_atom": 0, "magnetic_order": "none"}, "notes_on_the_results": {"notes": ["The plasma frequency is 2.91 eV in the ab plane and 3.72 along c, with a root mean square of 3.20. On their own k-mesh, these sums have 0.25 states per eV and atom at the Fermi level.", "The resistivity times λ is 27.1 × 10⁻¹⁶ Ω m² in the ab plane and 19.1 along c, with a harmonic mean of 23.8."]}, "run_times": {"this_property": ["r²SCAN single point with band energies (12 atoms, 396 k-points, bands at 56 k-points): 8 s on 4 vCPUs (AMD EPYC).", "r²SCAN single point with band energies, 4 runs (12 atoms, 396 k-points): from 4 s (bands at 140 k-points) to 9 s (bands at 320 k-points) on 16 vCPUs, summing to 26 s.", "BoltzTraP2, band interpolation and Boltzmann transport, 3 runs (12 atoms): from 5 s (4 bands, 56 irreducible k-points) to 7 s (5 bands, 336 irreducible k-points) on 4 vCPUs (AMD EPYC), summing to 19 s.", "Together these used 8.7 vCPU-minutes."]}}